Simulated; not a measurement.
{"formula": "Ga3AlP4", "space_group": "I-42m", "property": "point defect", "of": {"defect": "interstitial H"}, "method": {"name": "HSE06 supercell at one k-point, with the atoms held where r²SCAN left them after a search in PBEsol, and corrected for its size", "program": "VASP 6.6.1, with our DFT code for the band gap and the permittivities, and pydefect 0.10.1 for the correction", "known_error": "Hydrogen's levels were 0.09 eV from measured ones on average in eight semiconductors."}, "notes": ["Charges from +1 to −1 were calculated, in a supercell of 48 atoms whose images lie 10.2 Å apart. There, at one mean-value k-point, away from Γ, VASP relaxed eleven defect structures with PBEsol, and then, with r²SCAN, the best at each charge that the defect held. A relaxation stops, often at its first step in the second functional, once it is predicted to gain under 4 meV more in the first or 8 meV in the second, and that gain is counted. One that runs out of steps may have up to 50 meV left. The size correction (after Kumagai and Oba) uses a static permittivity of 10.9.", "Only its likeliest places were calculated, so a lower one may have been missed. Only the nearest neighbours are listed, so longer bonds may be left out.", "The remaining notes are on the crystal's structure and ground state.", "The gap in r²SCAN is typically 20 to 30% too narrow, by our tests."], "values": {"host_band_gap_eV": 2.29, "stable_charges": [1, -1], "transition_levels": [{"charges": "+1/-1", "above_valence_band_eV": 1.31, "below_conduction_band_eV": 0.98}]}, "structure": {"cell": {"a": 5.459, "c": 10.918}, "sites": [["Ga", "2a", 0, 0, 0], ["Ga", "4d", 0, 0.5, 0.25], ["Al", "2b", 0, 0, 0.5], ["P", "8i", 0.2503, 0.2503, 0.375]], "relaxed_in": "r²SCAN", "starting_structure": "a calculated one from the Alexandria database"}, "ground_state": {"method": "r²SCAN", "program": "our DFT code", "energy_above_hull_meV_per_atom": 3, "magnetic_order": "none"}, "notes_on_the_results": {"notes": ["VASP then ran HSE06 on four of the defect's structures and on the perfect cell, with the atoms held. Those are the states that were stable in r²SCAN or might become so, and the hybrid hasn't tested any other charge. The valence-band top is the perfect cell's highest level, moved by r²SCAN's step from its k-point to the true top, and the gap of 2.3 eV is HSE06's by our DFT code.", "As the Fermi level rises through the gap, the defect's charge goes from +1 to −1. (+1/−1) lies 1.31 eV above the valence-band top and 0.98 eV below the conduction-band bottom. It takes more than one electron at once (negative U), and there the charge 0 lies 0.53 eV higher.", "Counting from the valence-band top, the study from r²SCAN's energies, in the same gap, has (+1/−1) at 1.26 eV.", "At a charge of +1, it has 1 P at 1.40 Å. At a charge of −1, it has 1 Al at 1.70 Å."]}, "run_times": {"this_property": ["Our DFT code, r²SCAN single point (8 atoms, 75 k-points): 3 s on 4 vCPUs (AMD EPYC 9R45).", "Our DFT code, HSE06 single point with band energies (8 atoms, 75 k-points, bands at 3 k-points): 34 s on 16 vCPUs (AMD EPYC).", "Our DFT code, r²SCAN single point with band energies (8 atoms, 147 k-points, bands at 4 k-points): 13 s on 4 vCPUs (Intel Xeon Platinum 8259CL).", "Our DFT code, r²SCAN DFPT Γ-point phonons, permittivity and Born charges with their ground state (8 atoms, 5×5×5 k-mesh, further k-points of its own for the field's response): 97 s on 4 vCPUs (Intel Xeon Platinum 8259CL).", "pydefect, finite-size charge corrections, 17 runs: 2 to 5 s each on 4 vCPUs (AMD EPYC), summing to 50 s.", "Its runs, timed or not, include those on the perfect crystal, and the semilocal search for the defect's structures."]}}